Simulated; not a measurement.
{"formula": "Ag2Au3Al", "space_group": "Cmmm", "property": "relaxed structure and formation energy", "method": {"name": "r²SCAN", "program": "dft", "known_error": "On alloys and other crystals with few anions or none in our tests, it missed measured formation enthalpies by 0.05 eV per atom and volumes by 1.5% on average. Its competing phases and elements may have used any of our builds. Put on one zero, their energies agreed within 0.13 meV per atom in nine of ten, but about one magnetic run in fifty ended in another state."}, "notes": ["The values with spin–orbit coupling rest on a further run, with no atom moved. All the others leave it out.", "The hull is built from a list of measured and predicted phases of these elements, in the same method. Most of those were relaxed by a learned potential and then loosely by DFT, which in a few left the potential's cell as it was.", "In our tests the cohesive energies of 22 transition metals missed by 0.4 eV per atom on average, and a compound carries its elements' errors in proportion.", "The states at the Fermi level are averaged over about 0.1 eV.", "A label such as Ag1 counts that element's sites, in the structure's order.", "The formation energy is relative to fcc Ag, fcc Au and fcc Al.", "Our list of phases has no other structure of this formula, so none was compared."], "structure": {"cell": {"a": 4.337, "b": 13.103, "c": 7.171}, "sites": [["Ag", "2a", 0, 0, 0], ["Ag", "2d", 0, 0, 0.5], ["Ag", "4i", 0, 0.333, 0], ["Au", "4l", 0, 0.5, 0.2553], ["Au", "8n", 0, 0.1753, 0.2779], ["Al", "4j", 0, 0.3439, 0.5]], "relaxed_in": "r²SCAN", "before_relaxation": {"source": "a calculated one from the Alexandria database", "space_group": "C2/m", "cell": {"a": 4.302, "b": 12.731, "c": 7.654, "beta": 90.8}, "sites": [["Ag", "2a", 0, 0, 0], ["Ag", "2c", 0, 0, 0.5], ["Ag", "4g", 0, 0.3321, 0], ["Au", "4i", 0.4987, 0, 0.2564], ["Au", "8j", 0.0017, 0.1734, 0.7251], ["Al", "4h", 0, 0.342, 0.5]]}}, "values": {"formation_energy_eV_per_atom": -0.179, "energy_above_hull_meV_per_atom": 19, "cohesive_energy_eV_per_atom": 3.45, "band_gap_eV": 0.0, "states_at_fermi_level_per_eV_per_atom": 0.28, "unenhanced_sommerfeld_coefficient_mJ_per_K2_per_mol_of_atoms": 0.66, "density_g_per_cm3": 13.59, "volume_Å3_per_atom": 16.98, "magnetic_order": "none", "formation_energy_with_spin_orbit_eV_per_atom": -0.184, "band_gap_with_spin_orbit_eV": 0.0, "states_at_fermi_level_with_spin_orbit_per_eV_per_atom": 0.28, "dimensions_of_bonding": 3, "is_polar": false, "nearest_neighbours_Å": {"Au–Al": 2.69, "Ag–Au": 2.79}, "neighbours": {"Ag1": "8 Au (4 at 2.84 and 4 at 3.04 Å) and 4 Ag at 3.08 Å [cuboctahedron]", "Ag2": "8 Au (4 at 2.79 and 4 at 2.80 Å) and 4 Al at 2.98 Å [distorted cuboctahedron]", "Ag3": "8 Au (2 at 2.85, 2 at 2.87 and 4 at 2.95 Å) and 4 Ag (2 at 3.07 and 2 at 3.08 Å) [cuboctahedron]", "Au1": "2 Al at 2.69 Å, 6 Ag (2 at 2.79, 2 at 2.84 and 2 at 2.85 Å) and 4 Au at 3.16 Å", "Au2": "3 Al (2 at 2.70 and 1 at 2.72 Å), 5 Ag at 2.80 to 3.04 Å and 5 Au (2 at 2.92, 2 at 3.16 and 1 at 3.19 Å)", "Al": "8 Au (2 at 2.69, 4 at 2.70 and 2 at 2.72 Å) and 2 Ag at 2.98 Å"}, "shortest_distances_of_other_pairs_Å": {"Al–Al": 3.28}, "lowest_mixture_of_other_formulas": [{"formula": "Au7Al4", "space_group": "P2_1/m", "share_of_atoms": 0.458, "formation_energy_eV_per_atom": -0.349, "structure_is_from": "our own calculations"}, {"formula": "Ag4Au3", "space_group": "Immm", "share_of_atoms": 0.408, "formation_energy_eV_per_atom": -0.074, "structure_is_from": "Alexandria"}, {"formula": "Ag3Au", "space_group": "Pm-3m", "share_of_atoms": 0.133, "formation_energy_eV_per_atom": -0.059, "structure_is_from": "the Materials Project"}], "energy_above_that_mixture_meV_per_atom": 19}, "notes_on_the_results": {"notes": ["DFT reaches this structure both by itself and after a learned potential has taken the relaxation's first steps. No distortion of lower symmetry was looked for, except any that an order of spins or orbitals brings, so the crystal may be unstable against one.", "The crystal's relaxation began in space group C2/m with 12 atoms in the primitive cell, and ended within 0.03 Å of the higher symmetry of space group Cmmm.", "No lower state came from starting with parallel spins."]}, "run_times": {"relaxation_and_ground_state": ["The learned potential PET-MAD, first guess at the structure, which DFT may not use (12 atoms): 15 s on 4 vCPUs (AMD EPYC).", "r²SCAN single point, 3 runs (12 atoms): from 25 s (45 k-points, spin-polarised) to 33 s (48 k-points, spin-polarised) on 4 vCPUs (Intel Xeon), summing to 83 s.", "r²SCAN single point, 2 runs (12 atoms, 160 k-points, spin-polarised, light settings): 12 s each on 16 vCPUs (Intel Xeon).", "r²SCAN relaxation, 7 runs (12 atoms): from 9 s (192 k-points, 2 steps) to 40 s (432 k-points, 6 steps) on 16 vCPUs, summing to 2.2 min.", "r²SCAN single point with band energies (12 atoms, 216 k-points, bands at 335 k-points): 31 s on 16 vCPUs (Intel Xeon).", "r²SCAN single point with density of states (12 atoms, 96 k-points, 768-point k-mesh for the density of states): 19 s on 16 vCPUs (Intel Xeon).", "r²SCAN+SOC single point with density of states (12 atoms, 96 k-points, 768-point k-mesh for the density of states): 73 s on 16 vCPUs (Intel Xeon).", "Together these used 81 vCPU-minutes."]}}